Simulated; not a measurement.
{"stack_from_the_bottom_up": "Cu(111) | 3 atomic planes of N-terminated TiN(111) | Ru(0001)", "subject": "The electrical resistance and the adhesion of a thin crystalline layer between two conductors, as at the floor of a via in a chip's wiring.", "series": ["Cu(111) | 3 atomic planes of N-terminated TiN(111) | another conductor (what changes is that conductor, and with it the match of the lattices)", "Ru(0001) | 3 atomic planes of N-terminated TiN(111) | another conductor (what changes is that conductor, and with it the match of the lattices)", "Films of N-terminated TiN(111) between Cu(111) and Ru(0001) (what changes is the film's thickness)"], "method": {"structure": "Plane-wave PAW r²SCAN in our DFT code, at 0 K, with a smooth cutoff centred on 510 eV and no spin–orbit coupling. The slab has 152 atoms and 73 Å², with vacuum beyond it and a dipole correction. Its crystals share one plane lattice, at which each bulk was relaxed along the normal. Each lead's outer planes keep that bulk's spacing, and the upper ones move as one block. The rest was relaxed with 12 k-points in the plane and 0.2 eV of Gaussian smearing, without spin.", "search": "The learned potentials PET-MAD-XS and PET-MAD proposed forms, in 360 relaxations and short anneals. Those varied each crystal's translation and twin, and the number of each lead's atoms at its face (by whole formula units), which come from or go to its bulk. 2 of 2 independent searches ended within 0.01 J/m² of PET-MAD's lowest. r²SCAN relaxed 6 forms, and the lowest that kept both leads' crystals whole is given. The faces, their terminations and orientation, and the repeat were chosen, and not searched. The interfaces were kept sharp, so mixing and reaction weren't tried.", "resistance": "Landauer transmission at zero bias between two semi-infinite perfect crystals, from plane-wave PAW DFT in our DFT code, in r²SCAN, PBEsol and LAK (the meta-GGA of Lebeda, Aschebrock and Kümmel), all on one structure. The junction's potential comes from a slab of 289 atoms, with about 15 Å or more of each crystal, k-points that span 38 Å or more, a Gaussian smearing of 0.1 eV and no search for lower electronic states. Each crystal's potential comes from a bulk run of its own. The plane waves fade out smoothly around 510 eV in r²SCAN, 480 eV in PBEsol and 570 eV in LAK. The conductance per area, G, is averaged over the electrons' energies at 300 K, with the atoms at rest, and is summed over 74 inequivalent k-points in r²SCAN, on a fixed mesh of 12×12. With G₁ and G₂ the perfect crystals' ballistic conductances, the specific resistance is 1/G − (1/G₁ + 1/G₂)/2, a formula that takes the arriving electrons' directions to be randomised. 1 fΩ m² is 10⁻¹⁵ Ω m².", "adhesion": "The work of adhesion parts two materials. A bare lead is left with a perfect, pure face, for which any atoms come from or go to its bulk, and a film stays on its other side. Each half keeps the stack's plane lattice, and was shaken and relaxed by r²SCAN, with no search for reconstructions. The energies are single points with 24 k-points and 0.15 eV of smearing, extrapolated to none, each with a search for lower electronic states, which tries other magnetic orders in r²SCAN only. PBEsol and RPBE use r²SCAN's structures, scaled evenly to their own mean volume of the two leads."}, "checks_and_errors": {"resistance": "This method missed its lab check. On sharp joins of 27 pairs of elemental metals, the main method differed from the resistances measured in cold, mostly sputtered multilayers by a factor of 1.8 on average, with 16 too high, and several off by over threefold. A magnet counted by a quarter of the sum of its two spins' resistances. Without the 4 pairs that mix most in those samples the mean factor was 1.6. Where two pairs' measurements differ by over 75%, it ordered them rightly 83% of the time. Through a layer of h-BN it was many orders of magnitude under the one measurement, whose transferred sheet may not have been in clean contact. We found no usable measurement for a conducting liner, a residue or a compound's join. As a second code, SIESTA with TBtrans repeated 88 of our smaller junctions in PBEsol, on the same structures and by the same formula. Of those, 53 had a liner or residue, and 81 were drawn at random. It gave no result on 2 more. It hadn't finished 2 more. Our DFT code's whole resistance differed from SIESTA's by a median 1.9%, and by at most 17%.", "adhesion": "Works of adhesion missed our lab check, on 12 similar pairs, nearly all with Cu. Clean cells at 0 K differed from the measurements, most of which were made hot, by 99% of their size on average (10 too high).", "our_tests_of_these_stacks": "In 12 stacks, longer leads with refined k-points moved the resistance by under 4%, but by 9% through graphene. In eight, denser k-points moved the work by under 1%. Relaxing 4 Å more of each lead moved the work by up to 3%, and the resistance by up to 4% in six joins and by 5, 9 and 21% through three crystalline films. In 11 such stacks drawn at random, a search of twice the effort from another seed found a form over 0.01 J/m² lower once, by 0.08 J/m². The match matters more: Mo(001) | TiN(001) | Mo(001) had about three times the resistance and twice the adhesion with Mo[100] along TiN[110], atom for atom, as with their cube axes aligned, at 8:9 cells.", "limits": "The film has no vacancies or grain boundaries, and its atoms are at rest, so it lacks a real film's own resistivity, and its resistance needn't rise with its thickness. A real liner is often amorphous, off its formula or oxidised. A small repeat has no widely spaced misfit dislocations, and fixes the crystals' orientation and strain."}, "layers_in_r²SCAN": {"lower Cu": {"crystal": "fcc", "surface_cells": 13, "principal_strains_in_the_plane_percent": [0.9, 0.9], "strain_along_the_normal_percent": -0.7}, "TiN": {"crystal": "rock salt", "surface_cells": 9, "principal_strains_in_the_plane_percent": [2.5, 2.5], "height_from_its_lowest_atom_to_its_highest_A": 2.53, "mean_and_largest_distance_of_an_atom_from_its_crystal's_site_A": [0.15, 0.3], "least_angle_between_its_closest_rows_of_metal_atoms_and_those_of_the_crystal_below_deg": 14}, "upper Ru": {"crystal": "hcp", "surface_cells": 12, "principal_strains_in_the_plane_percent": [-1.8, -1.8], "strain_along_the_normal_percent": 1.0, "least_angle_between_its_closest_rows_of_metal_atoms_and_those_of_the_crystal_below_deg": 30}, "atoms_added_to_the_lower_and_the_upper_lead's_perfect_face": [0, 0]}, "resistance": {"by_method": {"r²SCAN": {"specific_resistance_fOhm_m2": 5.24, "conductance_per_fOhm_m2": 0.1673, "perfect_crystal's_ballistic_conductance_per_fOhm_m2": {"lower Cu": 1.11, "upper Ru": 1.73}, "percent_of_channels_reflected": {"lower Cu": 85.0, "upper Ru": 90.3}, "percent_that_must_reflect_for_want_of_a_channel_at_the_same_wavevector_of_this_cell": {"lower Cu": 0.0, "upper Ru": 36.0}, "change_in_the_resistance_on_every_other_k_point_percent": -2.3}, "PBEsol": {"specific_resistance_fOhm_m2": 4.23, "conductance_per_fOhm_m2": 0.2013, "perfect_crystal's_ballistic_conductance_per_fOhm_m2": {"lower Cu": 1.11, "upper Ru": 1.72}, "percent_of_channels_reflected": {"lower Cu": 81.9, "upper Ru": 88.3}, "percent_that_must_reflect_for_want_of_a_channel_at_the_same_wavevector_of_this_cell": {"lower Cu": 0.0, "upper Ru": 35.0}, "change_in_the_resistance_on_every_other_k_point_percent": -2.9}, "LAK": {"specific_resistance_fOhm_m2": 5.97, "conductance_per_fOhm_m2": 0.1491, "perfect_crystal's_ballistic_conductance_per_fOhm_m2": {"lower Cu": 1.11, "upper Ru": 1.74}, "percent_of_channels_reflected": {"lower Cu": 86.6, "upper Ru": 91.4}, "percent_that_must_reflect_for_want_of_a_channel_at_the_same_wavevector_of_this_cell": {"lower Cu": 0.0, "upper Ru": 36.0}, "change_in_the_resistance_on_every_other_k_point_percent": -1.2}}, "range_across_methods_as_percent_of_their_mean": 33.9, "what_it_adds_to_a_via_of_10_by_10_nm_in_r²SCAN_ohm": 52.4}, "adhesion": {"lower Cu | TiN": {"work_of_adhesion_J_m2": {"r²SCAN": 2.26, "PBEsol": 2.4, "RPBE": 1.23}, "work_functions_of_the_parted_faces_in_r²SCAN_eV": {"lower half": 4.81, "upper half": 6.79}}, "TiN | upper Ru": {"work_of_adhesion_J_m2": {"r²SCAN": 5.15, "PBEsol": 5.37, "RPBE": 4.1}, "work_functions_of_the_parted_faces_in_r²SCAN_eV": {"lower half": 7.3, "upper half": 5.03}}}, "other_low_forms": [{"r²SCAN_energy_over_the_given_form_J_m2": 0.006, "r²SCAN_specific_resistance_fOhm_m2": 5.27}], "with_copper_for_comparison": {"Cu(111) | 3 atomic planes of N-terminated TiN(111) | Cu(111)": {"specific_resistance_fOhm_m2": {"r²SCAN": 2.14, "PBEsol": 1.83, "LAK": 2.37}, "work_of_adhesion_J_m2": {"r²SCAN": 3.61, "PBEsol": 3.61, "RPBE": 2.35}}}, "bonds_and_charges_in_r²SCAN": {"lower Cu | TiN": {"spacing_of_the_two_first_layers_A": 1.73, "their_ranges_of_heights_A": [0.26, 0.15], "pairs_of_the_two_materials": {"Cu-N": {"shortest_A": 1.92, "within_2.44_A": {"per_nm2": 23.2, "mean_A": 2.11}}, "Cu-Ti": {"shortest_A": 2.79, "within_3.32_A": {"per_nm2": 24.6, "mean_A": 2.99}}}, "atoms_at_the_interface": {"lower Cu": {"Cu": {"atoms": 13, "mean_bader_charge_e": 0.24}}, "TiN": {"N": {"atoms": 9, "mean_bader_charge_e": -1.5}}}}, "TiN | upper Ru": {"spacing_of_the_two_first_layers_A": 1.57, "their_ranges_of_heights_A": [0.51, 0.14], "pairs_of_the_two_materials": {"N-Ru": {"shortest_A": 1.95, "within_2.59_A": {"per_nm2": 28.6, "mean_A": 2.06}}, "Ti-Ru": {"shortest_A": 2.91, "within_3.48_A": {"per_nm2": 24.6, "mean_A": 3.19}}}, "atoms_at_the_interface": {"TiN": {"N": {"atoms": 9, "mean_bader_charge_e": -1.37}}, "upper Ru": {"Ru": {"atoms": 12, "mean_bader_charge_e": 0.36}}}}, "the leads' deeper relaxed planes": {"lower Cu": {"Cu": {"atoms": 26, "mean_bader_charge_e": 0.0}}, "upper Ru": {"Ru": {"atoms": 24, "mean_bader_charge_e": 0.0}}}, "net_bader_charge_e_per_nm2": {"lower Cu": 4.4, "TiN": -10.4, "upper Ru": 6.0}}, "structure": {"about": "The relaxed slab. Its first 26 atoms and its next 24 are perfect crystal, which the lower and the upper lead continue.", "cell_A": [[9.2004, 0.0, 0.0], [-4.6002, 7.9678, 0.0], [0.0, 0.0, 36.0]], "atoms_A": [["Cu", 4.954, 4.086, 8.551], ["Cu", 4.246, 6.538, 8.551], ["Cu", 8.139, 1.022, 8.551], ["Cu", -1.769, 3.473, 8.551], ["Cu", -2.477, 5.925, 8.551], ["Cu", 1.415, 0.409, 8.551], ["Cu", 0.708, 2.86, 8.551], ["Cu", 0.0, 5.312, 8.551], ["Cu", -0.708, 7.763, 8.551], ["Cu", 3.185, 2.247, 8.551], ["Cu", 2.477, 4.699, 8.551], ["Cu", 1.769, 7.151, 8.551], ["Cu", 5.662, 1.634, 8.551], ["Cu", 3.892, 5.108, 6.5], ["Cu", 3.185, 7.559, 6.5], ["Cu", 7.077, 2.043, 6.5], ["Cu", 6.369, 4.495, 6.5], ["Cu", -3.539, 6.946, 6.5], ["Cu", 0.354, 1.43, 6.5], ["Cu", -0.354, 3.882, 6.5], ["Cu", -1.062, 6.333, 6.5], ["Cu", 2.831, 0.817, 6.5], ["Cu", 2.123, 3.269, 6.5], ["Cu", 1.415, 5.72, 6.5], ["Cu", 5.308, 0.204, 6.5], ["Cu", 4.6, 2.656, 6.5], ["Ru", 0.852, 6.234, 26.688], ["Ru", 3.152, 4.906, 26.688], ["Ru", 5.452, 3.578, 26.688], ["Ru", 7.753, 2.25, 26.688], ["Ru", 0.852, 0.922, 26.688], ["Ru", -1.448, 7.562, 26.688], ["Ru", -1.448, 4.906, 26.688], ["Ru", 0.852, 3.578, 26.688], ["Ru", 3.152, 2.25, 26.688], ["Ru", 5.452, 0.922, 26.688], ["Ru", 3.152, 7.562, 26.688], ["Ru", 5.452, 6.234, 26.688], ["Ru", 2.386, 6.234, 28.84], ["Ru", 4.686, 4.906, 28.84], ["Ru", 6.986, 3.578, 28.84], ["Ru", 0.086, 2.25, 28.84], ["Ru", 2.386, 0.922, 28.84], ["Ru", 0.086, 7.562, 28.84], ["Ru", 0.086, 4.906, 28.84], ["Ru", 2.386, 3.578, 28.84], ["Ru", 4.686, 2.25, 28.84], ["Ru", 6.986, 0.922, 28.84], ["Ru", 4.686, 7.562, 28.84], ["Ru", -2.215, 6.234, 28.84], ["Cu", 8.038, 1.049, 14.633], ["Cu", -1.849, 3.493, 14.69], ["Cu", -2.432, 5.98, 14.685], ["Cu", 1.383, 0.502, 14.642], ["Cu", 0.63, 2.884, 14.716], ["Cu", 0.012, 5.234, 14.684], ["Cu", -0.705, 7.688, 14.719], ["Cu", 3.179, 2.246, 14.896], ["Cu", 2.561, 4.668, 14.64], ["Cu", 1.777, 7.056, 14.633], ["Cu", 5.584, 1.568, 14.643], ["Cu", 5.007, 4.134, 14.711], ["Cu", 4.305, 6.6, 14.632], ["Cu", 7.027, 2.055, 12.635], ["Cu", 6.356, 4.528, 12.646], ["Cu", -3.514, 6.975, 12.635], ["Cu", 0.319, 1.435, 12.636], ["Cu", -0.387, 3.856, 12.647], ["Cu", -1.035, 6.322, 12.647], ["Cu", 2.859, 0.828, 12.68], ["Cu", 2.109, 3.229, 12.68], ["Cu", 1.418, 5.675, 12.634], ["Cu", 5.306, 0.177, 12.637], ["Cu", 4.564, 2.68, 12.679], ["Cu", 3.905, 5.126, 12.635], ["Cu", 3.176, 7.558, 12.628], ["Cu", 5.998, 3.071, 10.596], ["Cu", 5.305, 5.523, 10.584], ["Cu", -0.004, -0.003, 10.584], ["Cu", -0.722, 2.444, 10.585], ["Cu", -1.419, 4.899, 10.595], ["Cu", -2.113, 7.357, 10.597], ["Cu", 1.767, 1.828, 10.602], ["Cu", 1.056, 4.27, 10.597], ["Cu", 0.357, 6.732, 10.584], ["Cu", 4.246, 1.228, 10.601], ["Cu", 3.527, 3.675, 10.601], ["Cu", 2.825, 6.124, 10.583], ["Cu", 6.716, 0.611, 10.584], ["N", 7.745, 1.363, 16.503], ["N", 4.653, 1.343, 16.361], ["N", 1.625, 1.408, 16.366], ["N", 0.077, 4.053, 16.377], ["N", 6.263, 4.013, 16.374], ["N", 3.194, 3.997, 16.37], ["N", 1.633, 6.664, 16.505], ["N", -1.465, 6.647, 16.378], ["N", 4.696, 6.687, 16.507], ["Ti", 0.126, 0.568, 17.334], ["Ti", 6.131, 0.463, 17.335], ["Ti", 3.196, 0.391, 17.34], ["Ti", 1.53, 3.145, 17.344], ["Ti", -1.412, 3.068, 17.447], ["Ti", 4.75, 3.213, 17.339], ["Ti", 3.218, 5.716, 17.339], ["Ti", 0.135, 5.85, 17.445], ["Ti", -3.048, 5.8, 17.443], ["N", 0.144, 2.267, 18.388], ["N", 6.204, 2.257, 18.705], ["N", 3.156, 2.249, 18.873], ["N", 1.627, 4.885, 18.706], ["N", -1.444, 4.904, 18.868], ["N", 4.684, 4.849, 18.387], ["N", 3.155, 7.561, 18.894], ["N", 0.049, 7.599, 18.386], ["N", -2.959, 7.574, 18.705], ["Ru", 2.374, 6.195, 20.192], ["Ru", 4.694, 4.901, 20.332], ["Ru", 6.974, 3.541, 20.205], ["Ru", 0.092, 2.255, 20.333], ["Ru", 2.381, 0.887, 20.194], ["Ru", 0.084, 7.561, 20.332], ["Ru", 0.13, 4.91, 20.203], ["Ru", 2.367, 3.604, 20.195], ["Ru", 4.725, 2.259, 20.194], ["Ru", 6.966, 0.956, 20.19], ["Ru", 4.731, 7.567, 20.189], ["Ru", -2.232, 6.267, 20.204], ["Ru", 0.866, 6.214, 22.362], ["Ru", 3.136, 4.908, 22.365], ["Ru", 5.461, 3.558, 22.367], ["Ru", 7.734, 2.251, 22.365], ["Ru", 0.864, 0.904, 22.362], ["Ru", -1.464, 7.567, 22.369], ["Ru", -1.444, 4.906, 22.419], ["Ru", 0.871, 3.593, 22.367], ["Ru", 3.156, 2.25, 22.432], ["Ru", 5.468, 0.938, 22.362], ["Ru", 3.156, 7.561, 22.419], ["Ru", 5.469, 6.252, 22.362], ["Ru", 2.388, 6.233, 24.533], ["Ru", 4.692, 4.907, 24.585], ["Ru", 6.988, 3.577, 24.532], ["Ru", 0.091, 2.25, 24.585], ["Ru", 2.386, 0.921, 24.536], ["Ru", 0.092, 7.561, 24.585], ["Ru", 0.092, 4.905, 24.532], ["Ru", 2.39, 3.581, 24.535], ["Ru", 4.693, 2.248, 24.535], ["Ru", 6.989, 0.923, 24.533], ["Ru", 4.691, 7.561, 24.532], ["Ru", -2.211, 6.235, 24.532]]}, "run_times": ["r²SCAN relaxation of a bulk crystal, in our DFT code, 3 runs (1 to 2 atoms): 4 to 8 s each on 8 vCPUs (AMD EPYC).", "r²SCAN relaxation of the bulk crystals on their common plane lattice, in our DFT code (1 atoms): 34 s on 16 vCPUs (AMD EPYC).", "search for the stack's forms with the learned potentials PET-MAD-XS and PET-MAD, 2 runs (152 atoms): 840 to 953 s each on 16 vCPUs (AMD EPYC).", "r²SCAN relaxation of the stack, in our DFT code, 2 runs (151 to 152 atoms): 1,031 to 1,098 s each on 32 vCPUs (Intel Xeon).", "r²SCAN relaxation of the stack, in our DFT code, 4 runs (149 to 152 atoms): 37 to 49 s each on one H100.", "r²SCAN single point of a strained bulk crystal, in our DFT code (1 atoms): 18 s on 16 vCPUs (AMD EPYC).", "r²SCAN single point, in our DFT code, 2 runs (92 to 152 atoms): 713 to 2,227 s each on 32 vCPUs (AMD EPYC).", "r²SCAN single point, in our DFT code, in which at least one calculation stopped for want of memory: 2,707 s on 32 vCPUs (AMD EPYC 9755).", "r²SCAN single point, in our DFT code, 2 runs (87 to 152 atoms): 91 to 108 s each on one H100.", "r²SCAN relaxation of one of the parted halves, in our DFT code, 4 runs (60 to 92 atoms): 165 to 497 s each on 16 vCPUs (AMD EPYC, AMD EPYC 9755, Intel Xeon).", "r²SCAN single point, in our DFT code, 2 runs (60 to 65 atoms): 1,616 to 2,626 s each on 16 vCPUs (Intel Xeon).", "PBEsol relaxation of a bulk crystal, in our DFT code, 2 runs (1 to 2 atoms): 6 to 10 s each on 8 vCPUs (AMD EPYC).", "PBEsol single point, in our DFT code, 4 runs (60 to 92 atoms): 658 to 2,157 s each on 16 vCPUs (AMD EPYC, Intel Xeon).", "RPBE relaxation of a bulk crystal, in our DFT code, 2 runs (1 to 2 atoms): 6 to 10 s each on 8 vCPUs (AMD EPYC).", "RPBE single point, in our DFT code, 3 runs (60 to 87 atoms): 605 to 1,226 s each on 16 vCPUs (AMD EPYC, Intel Xeon).", "r²SCAN single point, in our DFT code, in which at least one calculation stopped for want of memory, 2 runs: 948 to 1,099 s each on 16 vCPUs (Intel Xeon, Intel Xeon 6975P-C).", "PBEsol single point, in our DFT code (152 atoms): 844 s on 32 vCPUs (AMD EPYC).", "RPBE single point, in our DFT code (152 atoms): 2,050 s on 32 vCPUs (Intel Xeon).", "RPBE single point, in our DFT code, in which at least one calculation stopped for want of memory: 435 s on 16 vCPUs (Intel Xeon).", "RPBE single point, in our DFT code (92 atoms): 38 s on one H100.", "r²SCAN transmission in our DFT code, 2 runs (289 atoms): 206 to 209 s each on one H100.", "PBEsol transmission in our DFT code (289 atoms): 195 s on one H100.", "LAK transmission in our DFT code (289 atoms): 247 s on one H100."]}